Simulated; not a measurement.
{"formula": "MgSO4", "space_group": "Cmcm", "property": "electronic permittivity and Born charges", "method": {"name": "HSE06 perturbation theory, with the ions held, on the structure from r²SCAN", "program": "dft", "known_error": "In our tests of HSE06 on 19 crystals without moments, the electronic permittivity was typically 2% from the measured one, and at worst 35% too low."}, "notes": ["The indices and the reflectance, at normal incidence, hold well below the gap and above the vibrations, and the polarisability is by Clausius and Mossotti's relation. A single permittivity is a mean over directions, and the single index and the reflectance follow from the mean electronic permittivity. The principal indices are listed lowest first, and the birefringence is their spread.", "Tensors have x along a and y in the plane of a and b, and a Born tensor is that of the atom at its site's listed position, with a row for each direction of the field. An element's sites are numbered in the structure's order.", "The structure's stability wasn't tested in HSE06.", "The remaining notes are on the crystal's structure and ground state.", "The gap in r²SCAN is typically 20 to 30% too narrow, by our tests."], "structure": {"cell": {"a": 5.183, "b": 7.9, "c": 6.464}, "sites": [["Mg", "4a", 0, 0, 0], ["S", "4c", 0, 0.3509, 0.25], ["O", "8f", 0, 0.2492, 0.0622], ["O", "8g", 0.2346, 0.4622, 0.25]], "relaxed_in": "r²SCAN", "starting_structure": "a measured one from the Crystallography Open Database"}, "values": {"electronic_permittivity": 2.47, "refractive_index": 1.57, "principal_refractive_indices": [1.567, 1.567, 1.581], "birefringence": 0.014, "reflectance_below_the_gap": 0.049, "electronic_polarisability_Å3_per_formula_unit": 5.19, "electronic_permittivity_tensor": [[2.5, 0, 0], [0, 2.46, 0], [0, 0, 2.46]], "born_charges_e": [{"site": "Mg", "mean": 2.31, "tensor": [[2.4, 0, 0], [0, 2.33, -0.33], [0, 0.29, 2.19]]}, {"site": "S", "mean": 3.61, "tensor": [[3.72, 0, 0], [0, 3.58, 0], [0, 0, 3.54]]}, {"site": "O1", "mean": -1.41, "tensor": [[-0.95, 0, 0], [0, -1.62, -0.57], [0, -0.62, -1.65]]}, {"site": "O2", "mean": -1.55, "tensor": [[-2.11, -0.7, 0], [-0.68, -1.34, 0], [0, 0, -1.21]]}]}, "measured": ["Measured: refractive index 1.56 (orthorhombic, at 589 nm, single value)."], "ground_state": {"method": "r²SCAN", "program": "dft", "energy_above_hull_meV_per_atom": 0, "magnetic_order": "none"}, "run_times": {"this_property": ["HSE06 single point (12 atoms, 3×3×3 k-mesh): 9 s on 16 vCPUs (AMD EPYC).", "HSE06 DFPT permittivity and Born charges with their ground state (12 atoms, 3×3×3 k-mesh, 4×4×4 k-mesh for the field's response in a reduced basis, 18-point k-mesh for the exact exchange in that response): 7.0 min on 16 vCPUs (AMD EPYC).", "Together these used 1.9 vCPU-hours."]}}